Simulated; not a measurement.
{"formula": "Hf4PdGa3", "space_group": "Pmm2", "property": "relaxed structure and formation energy", "method": {"name": "r²SCAN", "program": "dft", "known_error": "On alloys and other crystals with few anions or none in our tests, it missed measured formation enthalpies by 0.05 eV per atom and volumes by 1.5% on average. Its competing phases and elements may have used any of our builds. Put on one zero, their energies agreed within 0.13 meV per atom in nine of ten, but about one magnetic run in fifty ended in another state."}, "notes": ["The values with spin–orbit coupling rest on a further run, with no atom moved. All the others leave it out.", "The hull is built from a list of measured and predicted phases of these elements, in the same method. Most of those were relaxed by a learned potential and then loosely by DFT, which in a few left the potential's cell as it was.", "In our tests the cohesive energies of 22 transition metals missed by 0.4 eV per atom on average, and a compound carries its elements' errors in proportion.", "The states at the Fermi level are averaged over about 0.1 eV.", "A label such as Hf1 counts that element's sites, in the structure's order.", "The formation energy is relative to hcp Hf, fcc Pd (ferromagnetic in r²SCAN, unlike the real metal; the moments lower that metal by about 10 meV per Pd atom) and α-Ga.", "Our list of phases has no other structure of this formula, so none was compared."], "values": {"formation_energy_eV_per_atom": -0.572, "energy_above_hull_meV_per_atom": 52, "cohesive_energy_eV_per_atom": 5.33, "band_gap_eV": 0.0, "states_at_fermi_level_per_eV_per_atom": 0.58, "unenhanced_sommerfeld_coefficient_mJ_per_K2_per_mol_of_atoms": 1.37, "density_g_per_cm3": 11.48, "volume_Å3_per_atom": 18.62, "magnetic_order": "none", "formation_energy_with_spin_orbit_eV_per_atom": -0.573, "band_gap_with_spin_orbit_eV": 0.0, "states_at_fermi_level_with_spin_orbit_per_eV_per_atom": 0.58, "dimensions_of_bonding": 3, "is_polar": true, "nearest_neighbours_Å": {"Ga–Ga": 2.52, "Pd–Ga": 2.61, "Hf–Pd": 2.74, "Hf–Ga": 2.75}, "neighbours": {"Hf1": "1 Pd at 2.74 Å, 6 Ga (4 at 2.77 and 2 at 2.95 Å) and 6 Hf (4 at 3.50 and 2 at 3.51 Å)", "Hf2": "7 Ga (1 at 2.75, 4 at 2.79 and 2 at 2.99 Å) and 6 Hf (4 at 3.41 and 2 at 3.51 Å)", "Hf3": "5 Ga (1 at 2.77 and 4 at 2.79 Å), 2 Pd at 3.09 Å and 6 Hf (4 at 3.41 and 2 at 3.52 Å)", "Hf4": "4 Pd at 2.75 Å, 3 Ga (1 at 2.85 and 2 at 2.97 Å) and 6 Hf (4 at 3.50 and 2 at 3.52 Å)", "Pd": "2 Ga at 2.61 Å and 7 Hf (1 at 2.74, 4 at 2.75 and 2 at 3.09 Å)", "Ga1": "2 Pd at 2.61 Å and 7 Hf (1 at 2.75, 4 at 2.79 and 2 at 2.97 Å)", "Ga2 and Ga3": "2 Ga at 2.52 Å and 7 Hf at 2.77 to 2.99 Å"}, "shortest_distances_of_other_pairs_Å": {"Pd–Pd": 3.8}, "lowest_mixture_of_other_formulas": [{"formula": "HfGa", "space_group": "I4_1/amd", "share_of_atoms": 0.6, "formation_energy_eV_per_atom": -0.604, "structure_is_by_analogy": true}, {"formula": "Hf5Ga3", "space_group": "P6_3/mcm", "share_of_atoms": 0.2, "formation_energy_eV_per_atom": -0.513, "structure_is_from": "the Materials Project"}, {"formula": "Hf3Pd5", "space_group": "P4/mmm", "share_of_atoms": 0.2, "formation_energy_eV_per_atom": -0.797, "structure_is_by_analogy": true}], "energy_above_that_mixture_meV_per_atom": 52}, "structure": {"cell": {"a": 3.804, "b": 3.844, "c": 10.19}, "sites": [["Hf", "1a", 0, 0, 0], ["Hf", "1b", 0, 0.5, 0.2881], ["Hf", "1c", 0.5, 0, 0.4924], ["Hf", "1d", 0.5, 0.5, 0.7821], ["Pd", "1a", 0, 0, 0.7309], ["Ga", "1b", 0, 0.5, 0.5584], ["Ga", "1c", 0.5, 0, 0.2208], ["Ga", "1d", 0.5, 0.5, 0.0613]], "relaxed_in": "r²SCAN", "before_relaxation": {"source": "a calculated one from the Alexandria database", "space_group": "Pmm2", "cell": {"a": 3.782, "b": 3.906, "c": 10.241}, "sites": [["Hf", "1a", 0, 0, 0], ["Hf", "1b", 0, 0.5, 0.2908], ["Hf", "1c", 0.5, 0, 0.4949], ["Hf", "1d", 0.5, 0.5, 0.7861], ["Pd", "1a", 0, 0, 0.7309], ["Ga", "1b", 0, 0.5, 0.5601], ["Ga", "1c", 0.5, 0, 0.2235], ["Ga", "1d", 0.5, 0.5, 0.0624]]}}, "notes_on_the_results": {"notes": ["DFT reaches this structure both by itself and after a learned potential has taken the relaxation's first steps. No distortion of lower symmetry was looked for, except any that an order of spins or orbitals brings, so the crystal may be unstable against one.", "The HfGa in the mixture lies 29 meV per atom below a measured form, which is in space group Pbcm (COD 1522450).", "No lower state came from starting with parallel or opposed spins."]}, "run_times": {"relaxation_and_ground_state": ["The learned potential PET-MAD, first guess at the structure, which DFT may not use (8 atoms): 10 s on 4 vCPUs (Intel Xeon).", "r²SCAN single point, 14 runs (8 atoms): from 32 s (240 k-points, light settings) to 77 s (240 k-points, spin-polarised, light settings) on 4 vCPUs (Intel Xeon), summing to 13 min.", "r²SCAN relaxation, 3 runs (8 atoms): from 11 s (240 k-points, 5 steps) to 38 s (270 k-points, 10 steps) on 16 vCPUs, summing to 66 s.", "r²SCAN relaxation (8 atoms, 100 k-points, 5 steps): 37 s on 4 vCPUs (Intel Xeon).", "r²SCAN single point with band energies (8 atoms, 288 k-points, bands at 272 k-points): 16 s on 16 vCPUs (AMD EPYC).", "r²SCAN single point with density of states (8 atoms, 120 k-points, 960-point k-mesh for the density of states): 56 s on 4 vCPUs (Intel Xeon).", "r²SCAN+SOC single point with density of states (8 atoms, 120 k-points, 960-point k-mesh for the density of states): 26 s on 16 vCPUs (AMD EPYC).", "Together these used 88 vCPU-minutes."]}}